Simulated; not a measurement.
{"formula": "CaEu2TeO6", "space_group": "R-3", "property": "refractive index and optical absorption", "method": {"name": "r²SCAN by independent particles, moved to HSE06's gap, without excitons, local fields, phonons or spin–orbit coupling", "program": "dft", "known_error": "In our test on PbTe, whose gap spin–orbit coupling nearly closes, this method falsely made it a solar cell of 28% efficiency."}, "notes": ["Spin–orbit coupling, which is left out, may change the gap and this spectrum.", "The onsets share the error of HSE06's gap. In our tests on three rock-salt chalcogenides of divalent europium, HSE06's gap was 1 to 1.5 eV narrower than the measured one, and we have no test on its other compounds.", "The remaining notes are on the crystal's structure and ground state.", "r²SCAN can make the volume of a compound of divalent Eu 5% too small.", "Going by its formulas, the lowest mixture of competing phases holds more trivalent Eu than the crystal does. r²SCAN binds that ion too weakly, and so puts the crystal too low against that mixture, by up to about 120 meV per atom.", "r²SCAN puts europium's filled 4f states too high, so the real gap may be much wider than r²SCAN's.", "With spin–orbit coupling a gap in r²SCAN is usually too narrow, so it needn't be nearer the real one than the gap without.", "r²SCAN can choose the wrong magnetic order, or give one to a crystal that really has none."], "caution": "Some of these results are doubtful; see the notes after them.", "values": {"refractive_index_at_long_wavelengths": 2.07, "electronic_permittivity": 4.27, "refractive_index_at_589_nm": 2.49, "refractive_index_at_589_nm_by_polarisation": {"across c": 2.5, "along c": 2.46}, "birefringence_at_long_wavelengths": 0.038, "birefringence_at_589_nm": 0.044, "abbe_number": null, "onset_of_direct_absorption_at_1_per_μm_eV": 2.01, "onset_above_band_gap_eV": 0.14, "onset_of_direct_absorption_at_10_per_μm_eV": 2.25, "direct_absorption_at_589_nm_per_μm": 1.8, "efficiency_of_an_ideal_solar_cell_0.5_μm_thick_by_direct_absorption_percent": 18.7}, "structure": {"cell": {"a": 5.881, "c": 13.962}, "sites": [["Ca", "3a", 0, 0, 0], ["Eu", "6c", 0, 0, 0.2563], ["Te", "3b", 0, 0, 0.5], ["O", "18f", 0.0367, 0.4388, 0.2468]], "relaxed_in": "r²SCAN", "starting_structure": "a calculated one from the Open Quantum Materials Database"}, "ground_state": {"method": "r²SCAN", "program": "dft", "energy_above_hull_meV_per_atom": 108, "magnetic_order": "ferromagnetic", "kind_of_order_is_decided_in_this_method": false}, "notes_on_the_results": {"notes": ["Spin–orbit coupling takes much of r²SCAN's gap, so this spectrum, which lacks it, may be far from the real one.", "Every transition is moved up by 1.58 eV, which makes the least direct gap 1.87 eV, as in HSE06. That is also its band gap, to within 0.02 eV.", "The transition across r²SCAN's least direct gap, at Γ, is forbidden or nearly so: its Kane energy 2|p|²/m is under 0.01 eV. No transition at that point up to 3.0 eV higher has a mean Kane energy of 1 eV.", "The polarisations' onsets lie close together: their spread, from where one reaches 1 per μm to where all do, is 0.04 eV.", "Up to 9 eV, the mean ε₂, smoothed by 0.1 eV, has peaks of 4.2 at 2.4 eV, 2.1 at 4.6 eV and 2.3 at 7.4 eV.", "Light of 589 nm lies above the direct gap, so the index there is the real part of a complex one, which we haven't tested and which can change fast with the wavelength. The mean index doesn't rise from 656 nm to 486, where it is 2.31 and 1.84, so it has no Abbe number.", "Sunlight (AM1.5G) offers 17.9 mA/cm² above the band gap of 1.86 eV, of which a film 500 nm thick on a mirror, with no reflection at its front, absorbs 13.0. With only the radiative loss of a perfect absorber with that gap, a film's efficiency would be 18.7%. That is as uncertain as the absorption near the edge.", "The shift exceeds the gap that it corrects, so the strength of the absorption near the edge is uncertain. Where that absorption is strong, the index is uncertain too, even at long wavelengths. In a magnet one shift for all transitions is crude, and those within an ion's own shell, which colour many such crystals, are missing. If p, d or f levels of Te form a band edge, spin–orbit coupling mixes them, which can brighten a weak or forbidden transition, though not one that parity forbids. r²SCAN misplaces the f levels of Eu, so the transitions from or to them are unreliable.", "The remaining notes are on the crystal's structure and ground state.", "Another structure of this formula, one built by analogy with a form of Sr₂CaTeO₆, in space group P2_1/c, lies 11 meV per atom below the crystal.", "The magnetic order is undecided, since the lowest states are too close to rank with confidence.", "The gap depends on the order: in r²SCAN and on the same k-points, another state, with opposed spins and no net moment, has a gap that is 0.13 eV wider."]}, "run_times": {"this_property": ["HSE06 single point with band energies (10 atoms, 4×4×4 k-mesh, bands at 1 k-point, spin-polarised): 31 s on 16 vCPUs (Intel Xeon).", "r²SCAN single point with independent-particle optics (10 atoms, 400 k-points, 115 bands, k·p interpolation between the k-points, spin-polarised): 74 s on 16 vCPUs (Intel Xeon).", "r²SCAN single point with independent-particle optics (10 atoms, 400 k-points, 1 k-point for the optics, 42 empty bands, spin-polarised): 47 s on 16 vCPUs (Intel Xeon).", "Together these used 41 vCPU-minutes."]}}